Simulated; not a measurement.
{"formula": "Mg3Ir2Al7", "space_group": "C2/c", "property": "relaxed structure and formation energy", "method": {"name": "r²SCAN", "program": "dft", "known_error": "On alloys and other crystals with few anions or none in our tests, it missed measured formation enthalpies by 0.05 eV per atom and volumes by 1.5% on average. Its competing phases and elements may have used any of our builds. Put on one zero, their energies agreed within 0.13 meV per atom in nine of ten, but about one magnetic run in fifty ended in another state."}, "notes": ["The values with spin–orbit coupling rest on a further run, with no atom moved. All the others leave it out.", "The hull is built from a list of measured and predicted phases of these elements, in the same method. Most of those were relaxed by a learned potential and then loosely by DFT, which in a few left the potential's cell as it was.", "In our tests the cohesive energies of 22 transition metals missed by 0.4 eV per atom on average, and a compound carries its elements' errors in proportion.", "The states at the Fermi level are averaged over about 0.1 eV.", "A label such as Mg1 counts that element's sites, in the structure's order.", "The formation energy is relative to hcp Mg, fcc Ir and fcc Al.", "Our list of phases has no other structure of this formula, so none was compared."], "structure": {"cell": {"a": 9.285, "b": 9.53, "c": 9.73, "beta": 93.87}, "sites": [["Mg", "4e", 0, 0.1433, 0.25], ["Mg", "8f", 0.2005, 0.4429, 0.3075], ["Ir", "8f", 0.2461, 0.2774, 0.8481], ["Al", "4e", 0, 0.7631, 0.25], ["Al", "8f", 0.0725, 0.3766, 0.0152], ["Al", "8f", 0.12, 0.0727, 0.9712], ["Al", "8f", 0.2154, 0.3405, 0.5966]], "relaxed_in": "r²SCAN", "before_relaxation": {"source": "a guess, made by putting other elements into a known structure and scaling its cell", "space_group": "C2/c", "cell": {"a": 9.283, "b": 9.689, "c": 9.585, "beta": 93.75}, "sites": [["Mg", "4e", 0, 0.152, 0.25], ["Mg", "8f", 0.1957, 0.4463, 0.3038], ["Ir", "8f", 0.2423, 0.2739, 0.8555], ["Al", "4e", 0, 0.7688, 0.25], ["Al", "8f", 0.0663, 0.3722, 0.0177], ["Al", "8f", 0.1227, 0.0682, 0.9727], ["Al", "8f", 0.2222, 0.333, 0.602]]}}, "values": {"formation_energy_eV_per_atom": -0.445, "energy_above_hull_meV_per_atom": 54, "cohesive_energy_eV_per_atom": 4.16, "band_gap_eV": 0.0, "states_at_fermi_level_per_eV_per_atom": 0.32, "unenhanced_sommerfeld_coefficient_mJ_per_K2_per_mol_of_atoms": 0.76, "density_g_per_cm3": 5.0, "volume_Å3_per_atom": 17.9, "magnetic_order": "none", "formation_energy_with_spin_orbit_eV_per_atom": -0.437, "band_gap_with_spin_orbit_eV": 0.0, "states_at_fermi_level_with_spin_orbit_per_eV_per_atom": 0.32, "dimensions_of_bonding": 3, "is_polar": false, "nearest_neighbours_Å": {"Ir–Al": 2.45, "Mg–Ir": 2.65}, "neighbours": {"Mg1": "2 Ir at 2.71 Å, 8 Al at 2.95 to 3.29 Å and 4 Mg (2 at 3.43 and 2 at 3.45 Å)", "Mg2": "2 Ir at 2.65 and 2.72 Å, 9 Al at 2.91 to 3.35 Å and 2 Mg at 3.43 and 3.45 Å", "Ir": "6 Al at 2.45 to 2.61 Å, 3 Mg (1 at 2.65, 1 at 2.71 and 1 at 2.72 Å) and 1 Ir at 3.00 Å", "Al1": "2 Ir at 2.45 Å (162° apart), 6 Al (2 at 2.76, 2 at 2.83 and 2 at 2.94 Å) and 2 Mg at 3.35 Å", "Al2": "2 Ir at 2.54 and 2.55 Å, 6 Al at 2.72 to 3.08 Å and 4 Mg at 2.96 to 3.29 Å", "Al3": "2 Ir at 2.53 and 2.61 Å, 5 Al at 2.71 to 2.96 Å and 4 Mg at 2.91 to 3.28 Å", "Al4": "1 Ir at 2.52 Å, 5 Al at 2.66 to 3.08 Å and 4 Mg (1 at 2.92, 2 at 2.95 and 1 at 2.97 Å)"}, "lowest_mixture_of_other_formulas": [{"formula": "IrAl3", "space_group": "P6_3/mmc", "share_of_atoms": 0.667, "formation_energy_eV_per_atom": -0.742, "structure_is_from": "the Materials Project"}, {"formula": "Mg3Al2", "space_group": "P4_132", "share_of_atoms": 0.208, "formation_energy_eV_per_atom": -0.018, "structure_is_from": "OQMD"}, {"formula": "Mg", "share_of_atoms": 0.125}], "energy_above_that_mixture_meV_per_atom": 54}, "notes_on_the_results": {"notes": ["DFT reaches this structure both by itself and after a learned potential has taken the relaxation's first steps. No distortion of lower symmetry was looked for, except any that an order of spins or orbitals brings, so the crystal may be unstable against one.", "No lower state came from starting with parallel or opposed spins."]}, "run_times": {"relaxation_and_ground_state": ["The learned potential PET-MAD, first guess at the structure, which DFT may not use (24 atoms): 19 s on 4 vCPUs (AMD EPYC).", "r²SCAN single point, 11 runs: from 8 s (24 atoms, 96 k-points, light settings) to 31 s (48 atoms, 48 k-points, spin-polarised, light settings) on 16 vCPUs (AMD EPYC), summing to 3.8 min.", "r²SCAN relaxation, 2 runs (24 atoms): 11 s (36 k-points, 5 steps) and 21 s (96 k-points, 7 steps) on 16 vCPUs (AMD EPYC).", "r²SCAN single point with band energies (24 atoms, 108 k-points, bands at 161 k-points): 21 s on 16 vCPUs (AMD EPYC).", "r²SCAN single point with density of states (24 atoms, 45 k-points, 360-point k-mesh for the density of states): 13 s on 16 vCPUs (AMD EPYC).", "r²SCAN+SOC single point with density of states (24 atoms, 45 k-points, 360-point k-mesh for the density of states): 69 s on 16 vCPUs (Intel Xeon).", "Together these used 97 vCPU-minutes."]}}